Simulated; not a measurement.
{"step": "SiCl2OCH3* → SiClOCH3* + Cl*", "face": "HfSi(210)", "about": "Part of a network of reactions for the thermal atomic layer deposition of HfSi on itself. The slab was cut from the crystal at rev-vdW-DF2's lattice (a = 6.878, b = 3.778, c = 5.234 Å), and is 6.0 Å thick, with its lowest 42% of atoms held and Si outermost. In rev-vdW-DF2 it had the lowest surface energy of 39 endings of 9 low-index faces that aren't polar, each in its smallest cell, at chemical potentials midway between those of the film's equilibria with its two neighbouring solids. In rev-vdW-DF2's tests of this slab with Cl, CO and an adatom, a finer k-mesh than the energies' moved an energy of adsorption by up to 0.004 eV (0.2%), a wider cell (where the site was the same) by 0.009 eV (0.5%), and more held layers by 0.07 eV (4.1%), where the percentages are of those energies' mean size.", "method": "Plane-wave PAW DFT in our DFT code. rev-vdW-DF2 made the structures and vibrations, from starts that learned potentials proposed, and r²SCAN+rVV10, optB88-vdW and RPBE are single points on those structures. optB88-vdW is close kin to rev-vdW-DF2, so their agreement shows little, and RPBE has no dispersion, so it binds large fragments too weakly. A star marks what is adsorbed. Each fragment is alone in its cell on a clean face, where a film that grows is crowded and rough. Energies are electronic, with no zero-point energy unless they say so. The slab is Hf24Si24, with its lowest 20 atoms held, in a cell of 1.07 nm² by 22.5 Å, with a dipole correction. Its k-mesh is 2×2 shifted for structures and 3×3 for energies, which are extrapolated from a Gaussian smearing of 0.2 eV. Each energy had a search for lower electronic states. rev-vdW-DF2's also tested for a magnet, and the other methods have spin only where it found one. Wavenumbers are with the slab held still, so by the reduced mass the stretch of a bond to one of its atoms is too low, by up to about half where that atom is much the lighter. Reactants and products are each at their lowest found, and apart, from runs that aren't among those timed here. Atoms count as bonded within 1.22 times the sum of their covalent radii plus 0.1 Å, and hollows of different stacking aren't told apart.", "search": "The learned potential PET-MAD began 18 scans and 40 guesses with the bonds half made, and refined the lowest, which it also tried at 24 other places. Another learned potential climbed from 32 copies of the lowest tops. DFT tried 4 of the lowest paths, and a lower one may exist. Moves between sites and conformers are taken to be faster than the step. One calculator jumped between all these structures, which is the likely cause of any warning on its trajectory's energy.", "known_errors": ["Against 15 barriers of small molecules on Ru, Rh, Ir and NiAl, derived from measurements (three are those of functionals that match molecular beams, one of them RPBE), the mean absolute error was 0.41 eV (46% of the mean size) in rev-vdW-DF2, 0.50 (55%) in r²SCAN+rVV10, 0.35 (39%) in optB88-vdW and 0.16 (18%) in RPBE. On average rev-vdW-DF2 put the 7 from the gas 0.56 eV (77%) too low, the 5 splittings on the surface 0.29 eV (31%) too low and the 3 recombinations 0.28 eV (22%) too high. In rev-vdW-DF2, 29 differences between them of over 0.2 eV (0.87 on average) were 58% off, and 86% had the right sign. So rev-vdW-DF2 missed our pass mark (0.2 eV and 25%, with differences under 50% off and 85% right in sign). RPBE met it. Trends between faces are barely tested. No measured case had a halogen, a precursor or a large ligand, or was on Mo or a silicide.", "A random 162 steps were searched again on PET-MAD alone, about three times as hard and from another seed. In rev-vdW-DF2 its top was over 0.1 eV lower (about 14% of a typical barrier) in 24, and that much higher in 11. Only 10 of the lower ones were converged saddles that lead to the products, and those were at most 0.5 eV lower.", "As a test of the program alone, VASP made r²SCAN+rVV10 single points on the same structures for 1099 steps of smaller fragments without spin. Its barriers differed from our DFT code's by a mean 0.004 eV (0.6% of their mean size), and by at most 0.03."], "outcome": "The top is a saddle that was converged on DFT's forces, with a negative curvature along its mode. DFT relaxations from its two sides gave the structures before and after it. Those could stop at 0.05 eV/Å, so either may be a shelf and no true minimum.", "top_above_the_reactants_eV": {"rev-vdW-DF2": 0.05, "r²SCAN+rVV10": 0.09, "optB88-vdW": 0.03, "RPBE": 0.04, "range": "0.06 eV, of values near zero (0.06 eV without RPBE)"}, "reaction_energy_eV": {"rev-vdW-DF2": -0.16, "r²SCAN+rVV10": -0.1, "optB88-vdW": -0.17, "RPBE": -0.11, "range": "0.07 eV, 52% of their mean size (0.07 eV without RPBE)", "signs": "agree"}, "rates": {"about": "By transition-state theory, at kT/h over the highest in free energy of the top and the two sides, with no tunnelling, diffusion or count of equivalent paths. Where two fragments meet, a constant is per site, and is to be multiplied by both coverages. The adsorbate's atoms vibrate harmonically on a rigid slab, with imaginary modes and those under 50 cm⁻¹ raised to that, which understates the entropy of what is loosely bound.", "°C": [200, 300, 400], "forward": {"rev-vdW-DF2_zero_point_change_to_the_top_eV": -0.01, "rev-vdW-DF2_prefactor_over_the_top_at_300_°C_per_s": "6.1e+12", "log10_rate_constant_per_s": {"rev-vdW-DF2": [12.4, 12.5, 12.5], "r²SCAN+rVV10": [12.0, 12.1, 12.2], "optB88-vdW": [12.5, 12.6, 12.6], "RPBE": [12.5, 12.5, 12.6], "range": [0.5, 0.5, 0.4], "range_without_RPBE": [0.5, 0.5, 0.4]}}, "backward": {"rev-vdW-DF2_zero_point_change_to_the_top_eV": 0.01, "rev-vdW-DF2_prefactor_over_the_top_at_300_°C_per_s": "2.3e+12", "log10_rate_constant_per_s": {"rev-vdW-DF2": [10.0, 10.4, 10.7], "r²SCAN+rVV10": [10.3, 10.6, 10.9], "optB88-vdW": [10.1, 10.5, 10.8], "RPBE": [10.6, 10.9, 11.1], "range": [0.6, 0.5, 0.4], "range_without_RPBE": [0.3, 0.2, 0.2]}}}, "in_rev-vdW-DF2": {"apart": {"SiCl2OCH3*": "O to 1 Hf; Si to 2 Hf; Cl to 1 Hf", "SiClOCH3*": "O to 1 Hf; Si to 3 Hf and 1 Si; Cl to 1 Hf", "Cl*": "Cl to 1 Hf"}, "along_the_path": {"before": {"eV_against_the_top_on_the_structures_mesh": -0.05, "parting_Si6–Cl7_Å": 2.34, "bonded": "O to 1 Hf; Si to 2 Hf; Cl to 1 Hf"}, "top": {"eV_against_the_top_on_the_structures_mesh": 0.0, "parting_Si6–Cl7_Å": 2.79, "bonded": "O to 1 Hf; Si to 2 Hf; Cl to 1 Hf"}, "after": {"eV_against_the_top_on_the_structures_mesh": -0.22, "parting_Si6–Cl7_Å": 4.3, "bonded": "O to 1 Hf; Si to 2 Hf and 1 Si; Cl to 1 Hf"}}, "at_the_top": {"bonds_to_the_slab_Å": {"O5–Hf(s)": [2.27], "Si6–Hf(s)": [2.58, 3.13], "Cl7–Hf(s)": [2.51]}, "own_bonds_Å": {"C1–H2": 1.1, "C1–H3": 1.1, "C1–H4": 1.1, "C1–O5": 1.45, "O5–Si6": 1.74, "Si6–Cl8": 2.1}, "bader_charge_e": -0.9, "bader_charges_e": {"C1": 0.43, "H2": 0.04, "H3": 0.05, "H4": 0.04, "O5": -1.37, "Si6": 1.3, "Cl7": -0.65, "Cl8": -0.73}, "work_function_eV": {"clean": 4.4, "with_it": 4.54}, "d_band_centre_of_the_bonded_atoms_when_clean_eV": 1.4, "largest_move_of_a_slab_atom_Å": 0.26, "wavenumbers_cm-1": "89i 47 61 77 97 100 110 147 182 204 228 258 396 513 559 969 1129 1154 1416 1433 1437 2948 3030 3052", "structure_Å": "C1 0.00 0.00 2.89; H2 -0.79 0.75 2.97; H3 0.59 -0.04 3.81; H4 -0.43 -0.99 2.66; O5 0.87 0.38 1.79; Si6 2.55 -0.01 1.58; Cl7 2.38 -2.73 2.23; Cl8 3.31 0.52 3.46; Hf(s) 0.34 1.21 -0.26; Hf(s) 3.36 -0.11 -0.87; Hf(s) 2.69 -3.35 -0.18"}}, "run_times": ["a search for a fragment's poses with the learned potential PET-MAD (56 atoms): 423 s on 16 vCPUs (Intel Xeon).", "a search for a step's saddles with the learned potential PET-MAD (56 atoms): 1,208 s on 16 vCPUs (Intel Xeon).", "rev-vdW-DF2 search for a saddle and its ends in our DFT code, with the learned potential PET-MAD choosing the steps, 2 runs (56 atoms): 218 to 482 s each on 16 vCPUs (AMD EPYC, Intel Xeon).", "rev-vdW-DF2 relaxation of a slab in our DFT code (48 atoms): 69 s on 16 vCPUs (Intel Xeon).", "rev-vdW-DF2 single point on a slab in our DFT code, with a search for lower electronic states, 3 runs (48 to 56 atoms): 25 to 258 s each on 16 vCPUs (Intel Xeon).", "r²SCAN+rVV10 single point on a slab in our DFT code, with a search for lower electronic states, 2 runs (48 to 56 atoms): 90 to 145 s each on 16 vCPUs (AMD EPYC, Intel Xeon).", "optB88-vdW single point on a slab in our DFT code, with a search for lower electronic states, 2 runs (48 to 56 atoms): 50 to 56 s each on 16 vCPUs (AMD EPYC).", "RPBE single point on a slab in our DFT code, with a search for lower electronic states, 2 runs (48 to 56 atoms): 24 to 73 s each on 16 vCPUs (AMD EPYC, Intel Xeon).", "searches for saddles and their ends with a learned potential, and not DFT (56 atoms): 33 s on one shared H100.", "rev-vdW-DF2 force constants of an adsorbate by finite differences in our DFT code, 2 runs (56 atoms): 466 to 479 s each on 16 vCPUs (AMD EPYC, Intel Xeon)."]}